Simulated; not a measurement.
{"formula": "BiO2", "space_group": "R3m", "property": "electric field gradients and quadrupole couplings", "method": {"name": "r²SCAN", "program": "dft", "known_error": "In our tests on 74 crystals, none a known magnet or with a U, 83 quadrupole couplings lay typically 10% from the measured ones, but small ones can be far off, and in four salts with nearly degenerate d orbitals Fe's Mössbauer splittings were mostly 1.6 to 3 times too large."}, "notes": ["The gradients are for atoms at rest. Vzz is the tensor's principal value of largest size. A coupling is the size of eQVzz/h, for the isotope's tabulated quadrupole moment Q (Stone, IAEA, INDC(NDS)-0833, 2021, and for Bi arXiv:2503.19488). A site's number counts its element's sites in the structure's order. The gradients are calculated with harder PAW data than usual, which can change the gradients at elements other than Bi by about a tenth.", "Spin–orbit coupling is left out, which can move the gradients at and beside Bi. In our tests it moved some heavy elements' by next to nothing, and Bi's in Bi₂Se₃ by over half.", "The gradients are those of the magnetic state, whose order, uneven filling of the orbitals or slight distortion can give a site a gradient or an asymmetry that the structure's symmetry forbids. Where it makes a site's atoms differ, the largest is given. An NQR line leaves out the hyperfine field of that order, which would split it.", "The remaining notes are on the crystal's structure and ground state.", "Without a U, r²SCAN can turn an insulating oxide or halide with moments into a metal.", "r²SCAN can give a metal moments that are too large, or that the real one lacks, and can choose the wrong order."], "caution": "Some of these results are doubtful; see the notes after them.", "structure": {"cell": {"a": 7.782, "c": 9.617}, "sites": [["Bi", "3a", 0, 0, 0], ["Bi", "9b", 0.1664, 0.8336, 0.3374], ["O", "3a", 0, 0, 0.2968], ["O", "3a", 0, 0, 0.7879], ["O", "9b", 0.1415, 0.8585, 0.0762], ["O", "9b", 0.1435, 0.8565, 0.5741]], "relaxed_in": "r²SCAN", "starting_structure": "a calculated one from the Materials Project"}, "values": {"sites": {"Bi1": {"Vzz_1e21_V_per_m2": -2.36, "asymmetry": 0.0, "Vzz_axis": "along c (towards a neighbouring O)", "isotope": "209Bi", "quadrupole_coupling_size_MHz": 24.1, "highest_NQR_line_MHz": 4.01}, "Bi2": {"Vzz_1e21_V_per_m2": -18.5, "asymmetry": 0.09, "Vzz_axis": "at 43° to its shortest bond (to O)", "isotope": "209Bi", "quadrupole_coupling_size_MHz": 188, "highest_NQR_line_MHz": 31.4}, "O1": {"Vzz_1e21_V_per_m2": -8.69, "asymmetry": 0.0, "isotope": "17O", "quadrupole_coupling_size_MHz": 5.38, "highest_NQR_line_MHz": 1.61}, "O2": {"Vzz_1e21_V_per_m2": 12.0, "asymmetry": 0.0, "isotope": "17O", "quadrupole_coupling_size_MHz": 7.46, "highest_NQR_line_MHz": 2.24}, "O3": {"Vzz_1e21_V_per_m2": 12.0, "asymmetry": 0.01, "isotope": "17O", "quadrupole_coupling_size_MHz": 7.42, "highest_NQR_line_MHz": 2.23}, "O4": {"Vzz_1e21_V_per_m2": -7.07, "asymmetry": 0.02, "isotope": "17O", "quadrupole_coupling_size_MHz": 4.37, "highest_NQR_line_MHz": 1.31}}}, "ground_state": {"method": "r²SCAN", "program": "dft", "energy_above_hull_meV_per_atom": 124, "magnetic_order": "ferromagnetic"}, "notes_on_the_results": {"notes": ["By Löwdin's projections, Bi1's p orbital along the axis of Vzz holds 0.56 electrons, and the two across it 0.56 each on average; Bi2's p orbital along the axis of Vzz holds 0.54 electrons, and the two across it 0.51 each on average. These counts move charge from anions to cations, so they compare only between sites with like neighbours, and to about 0.03 electron. In our tests an imbalance of under 0.2 electron followed the gradient poorly.", "At O1, O2, O3 and O4, a coarser mesh of k-points may change the gradient by up to a quarter, or by 0.04 × 10²¹ V/m² where it is small.", "The remaining notes are on the crystal's structure and ground state.", "The crystal lies 124 meV per atom above another structure of this formula, a measured one (COD 9009765) in space group C2/c."]}, "run_times": {"this_property": ["r²SCAN single point with electric field gradients, 2 runs (12 atoms, spin-polarised, 800 eV cutoff): 77 s (9×9×9 k-mesh) and 82 s (1,024 k-points) on 16 vCPUs (AMD EPYC).", "r²SCAN single point (12 atoms, 640 k-points, spin-polarised): 32 s on 16 vCPUs (AMD EPYC).", "Together these used 51 vCPU-minutes."]}}